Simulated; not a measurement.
{"formula": "Tl3IrF6", "space_group": "Immm", "property": "band gap", "method": {"name": "HSE06, without phonons or spin–orbit coupling, but for the values that name the coupling", "program": "dft", "known_error": "We have no test on such crystals, and in our tests on nine compounds of Pd, Pt or Ir without moments, none an oxide, fluoride or chloride, HSE06 missed the measured gap by 0.3 eV on average, either way."}, "notes": ["If this gap lies between the filled and the empty d levels of Ir, excitations within that shell can absorb light far below it.", "HSE06's band edges were sought on its k-mesh, at points where the ground state's bands lie at or near their edges, and where its own levels pointed to a narrower gap. So a place that symmetry doesn't fix is usually taken from those bands, and is only rough.", "The change that spin–orbit coupling makes to the gap is from HSE06 made self-consistent with it.", "In our tests on five halides of Tl or Pb, HSE06's gap with the coupling was 0.4 to 1.0 eV narrower than the measured one.", "Coordinates of k are in the reciprocal axes of the conventional cell."], "structure": {"cell": {"a": 5.967, "b": 7.095, "c": 9.29}, "sites": [["Tl", "2a", 0, 0, 0], ["Tl", "4j", 0.5, 0, 0.2895], ["Ir", "2c", 0.5, 0.5, 0], ["F", "4i", 0, 0, 0.2834], ["F", "8n", 0.246, 0.3131, 0]], "relaxed_in": "r²SCAN", "starting_structure": "a calculated one, made by putting other elements into a structure from the Materials Project or the Crystallography Open Database and relaxing it with the learned potential PET-OMat"}, "values": {"band_gap_eV": 3.35, "gap_type": "direct", "valence_top_at": "near k = (0.69, 0.2, 0)", "conduction_bottom_at": "near k = (0.69, 0.2, 0)", "least_direct_gap_eV": 3.35, "band_gap_with_spin_orbit_eV": 2.75, "gap_type_with_spin_orbit": "indirect, but nearly direct", "least_direct_gap_with_spin_orbit_eV": 2.77}, "ground_state": {"method": "r²SCAN", "program": "dft", "energy_above_hull_meV_per_atom": 39, "band_gap_eV": 2.08, "band_gap_with_spin_orbit_eV": 1.54, "magnetic_order": "none"}, "notes_on_the_results": {"notes": ["The valence bands are as high at the zone-boundary point k = (0.5, 0.5, 0), to within 0.01 eV."]}, "run_times": {"this_property": ["HSE06 single point with band energies, 2 runs (10 atoms): 6 s (3×3×3 k-mesh, bands at 2 k-points) and 13 s (48 k-points, bands at 7 k-points) on 16 vCPUs (AMD EPYC).", "HSE06+SOC single point with band energies (10 atoms, 3×3×3 k-mesh, bands at 2 k-points): 39 s on 16 vCPUs (AMD EPYC).", "Together these used 15 vCPU-minutes."]}}